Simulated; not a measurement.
{"formula": "Co3RhSb4", "space_group": "P2/m", "property": "plasma frequency and Fermi velocity", "method": {"name": "r²SCAN", "program": "The DFT code and BoltzTraP2 26.3.1", "known_error": "In our tests on 28 metals, its plasma frequencies missed the measured ones by 13% in the median and were mostly too high, most of all in the magnets Fe and FeSn, at 1.7 and 2.6 times the measured."}, "notes": ["BoltzTraP2 interpolated the bands from 9050 irreducible k-points. The sums over the Fermi surface are at 300 K, without spin–orbit coupling, averaged over magnetic domains. The plasma frequency is Drude's, unscreened. All electrons are taken to have one mean free path λ, which isn't calculated. Correlations that make electrons heavier are left out.", "These are the figures of the magnetic order that is given, and can change much with that order.", "The remaining notes are on the crystal's structure and ground state.", "r²SCAN puts the magnetic metals Cr, Fe and Co too low in energy beside many of their compounds, so one that has been made can seem unstable, most of all where that element is among its competing phases.", "r²SCAN can give a metal moments that are too large, or that the real one lacks, and can choose the wrong order."], "structure": {"cell": {"a": 5.279, "b": 3.905, "c": 6.76, "beta": 89.99}, "sites": [["Co", "1a", 0, 0, 0], ["Co", "1d", 0.5, 0, 0], ["Co", "1f", 0, 0.5, 0.5], ["Rh", "1h", 0.5, 0.5, 0.5], ["Sb", "2m", 0.2362, 0, 0.6709], ["Sb", "2n", 0.2456, 0.5, 0.1616]], "relaxed_in": "r²SCAN", "starting_structure": "a calculated one from the Open Quantum Materials Database"}, "values": {"plasma_frequency_eV": 3.19, "rms_fermi_velocity_1e5_m_per_s": 3.71, "resistivity_times_mean_free_path_1e-16_ohm_m2": 19.2, "lowest_plasma_frequency_eV": 3.16, "highest_plasma_frequency_eV": 3.22, "resistivity_times_mean_free_path_along_best_axis_1e-16_ohm_m2": 18.0, "resistivity_times_mean_free_path_along_worst_axis_1e-16_ohm_m2": 20.2}, "ground_state": {"method": "r²SCAN", "program": "dft", "energy_above_hull_meV_per_atom": 106, "magnetic_order": "antiferromagnetic"}, "notes_on_the_results": {"notes": ["The plasma frequency is 3.22 eV at 15° from a, 3.20 along b and 3.16 at 15° from the normal to the ab plane, with a root mean square of 3.19. On their own k-mesh, these sums have 0.49 states per eV and atom at the Fermi level.", "The resistivity times λ is 18.0 × 10⁻¹⁶ Ω m² along b, 19.5 at 9° from [101] and 20.2 at 23° from [10−1], with a harmonic mean of 19.2."]}, "run_times": {"this_property": ["r²SCAN single point with band energies, 37 runs (16 atoms, 320 k-points, spin-polarised): from 81 s (bands at 146 k-points) to 3.0 min (bands at 431 k-points) on 16 vCPUs (AMD EPYC), summing to 88 min.", "BoltzTraP2, band interpolation and Boltzmann transport, 4 runs (16 atoms, 16 bands): from 3 s (146 irreducible k-points) to 58 s (3,095 irreducible k-points) on 4 vCPUs (AMD EPYC), summing to 75 s.", "BoltzTraP2, band interpolation and Boltzmann transport (16 atoms, 16 bands, 9,050 irreducible k-points): 4.5 min on 32 vCPUs (AMD EPYC).", "Together these used 26 vCPU-hours."]}}